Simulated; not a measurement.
{"formula": "KBiS2", "space_group": "R-3m", "property": "Seebeck coefficient against doping and temperature", "of": {"carriers": "electrons"}, "method": {"name": "Boltzmann equation at a constant relaxation time, on r²SCAN's bands with spin–orbit coupling and without rVV10", "program": "The DFT code and BoltzTraP2 26.3.1", "known_error": "In our only tests with gaps over 1 eV in r²SCAN, on three oxides and TiCoSb, whose gaps reach 2.2 eV, it fell short of all 14 measured coefficients, typically by a third."}, "notes": ["BoltzTraP2 interpolated the bands from 510 k-points that symmetry leaves distinct, and misses further points near the edges by about 1 meV.", "Each mass is that of one parabolic band with as many electrons and the same conductivity or Seebeck coefficient. Those are of the electrons alone, and count the undoped crystal's own among them.", "While one sign of carrier conducts, the coefficient depends on how the relaxation time changes with energy, and not on its length. The second set of values has scattering in proportion to the density of states, which in doped crystals missed measurements by more, nearly always falling short, and sometimes had the wrong sign.", "The highest power factor is sought among the dopings of 10¹⁷ to 10²¹ per cm³ that give the coefficient the carriers' own sign, and leave the Fermi level within 0.5 eV of the gap.", "Doping only moves the Fermi level in the static crystal's bands, which is crude at 10²¹ per cm³. Phonon drag and polarons are left out, and whether the crystal can be so doped or so heated isn't calculated.", "The remaining notes are on the crystal's structure and ground state.", "Without spin–orbit coupling, the gap in r²SCAN+rVV10 of a compound of Pb, Bi or Po can be far wider than the real one, as it is in PbTe and Bi₂Te₃.", "With spin–orbit coupling a gap in r²SCAN+rVV10 is usually too narrow, so it needn't be nearer the real one than the gap without."], "caution": "Some of these results are doubtful; see the notes after them.", "structure": {"cell": {"a": 4.105, "c": 22.032}, "sites": [["K", "3a", 0, 0, 0], ["Bi", "3b", 0, 0, 0.5], ["S", "6c", 0, 0, 0.2382]], "relaxed_in": "r²SCAN+rVV10", "starting_structure": "a measured one from the Crystallography Open Database"}, "values": {"net_doping_per_cm3": [1e+18, 1e+19, 1e+20, 1e+21], "seebeck_coefficient_microvolt_per_K": {"300 K": [-398, -210, -78, null], "600 K": [-501, -306, -135, null], "900 K": [-547, -361, -176, null]}, "seebeck_coefficient_with_scattering_by_density_of_states_microvolt_per_K": {"300 K": [-333, -149, -32, null], "600 K": [-430, -236, -80, null], "900 K": [-488, -294, -120, null]}, "seebeck_coefficient_by_axis_microvolt_per_K": {"a": {"300 K": [-399, -211, -80, null], "600 K": [-503, -309, -137, null], "900 K": [-549, -363, -178, null]}, "c": {"300 K": [-375, -185, -23, null], "600 K": [-445, -248, -57, null], "900 K": [-476, -288, -96, null]}}, "conductivity_over_relaxation_time_1e18_per_ohm_m_s": {"300 K": [0.081, 0.79, 6.6, null], "600 K": [0.069, 0.68, 6.0, null], "900 K": [0.062, 0.6, 5.5, null]}, "conductivity_over_relaxation_time_by_axis_1e18_per_ohm_m_s": {"a": {"300 K": [0.12, 1.1, 9.5, null], "600 K": [0.1, 0.99, 8.8, null], "900 K": [0.091, 0.87, 8.0, null]}, "c": {"300 K": [0.012, 0.12, 0.59, null], "600 K": [0.0079, 0.074, 0.43, null], "900 K": [0.0052, 0.048, 0.32, null]}}, "undoped_seebeck_coefficient_microvolt_per_K": {"900 K": -415}, "undoped_seebeck_coefficient_with_scattering_by_density_of_states_microvolt_per_K": {"900 K": -639}, "undoped_seebeck_coefficient_by_axis_microvolt_per_K": {"a": {"900 K": -417}, "c": {"900 K": -348}}, "undoped_conductivity_over_relaxation_time_1e18_per_ohm_m_s": {"900 K": 0.012}, "undoped_conductivity_over_relaxation_time_by_axis_1e18_per_ohm_m_s": {"a": {"900 K": 0.017}, "c": {"900 K": 0.00098}}, "undoped_carriers_of_each_sign_per_cm3": {"900 K": 1.6e+17}, "fermi_level_above_the_conduction_band_bottom_eV": {"300 K": [-0.05, 0.02, 0.14, null], "600 K": [-0.17, -0.05, 0.11, null], "900 K": [-0.31, -0.13, 0.08, null]}, "conductivity_mass_in_electron_masses": {"300 K": [0.35, 0.36, 0.43, null], "600 K": [0.41, 0.41, 0.47, null], "900 K": [0.47, 0.47, 0.52, null]}, "seebeck_mass_in_electron_masses": {"300 K": [0.47, 0.49, 0.58, null], "600 K": [0.53, 0.54, 0.57, null], "900 K": [0.55, 0.55, 0.56, null]}, "highest_power_factor_over_relaxation_time_1e10_W_per_m_K2_s": {"300 K": 4.2, "600 K": 11, "900 K": 17}, "doping_at_that_power_factor_per_cm3": {"300 K": 4e+19, "600 K": 9e+19, "900 K": 1e+20}, "seebeck_coefficient_at_that_power_factor_microvolt_per_K": {"300 K": -116, "600 K": -145, "900 K": -162}, "gap_of_these_bands_eV": 1.24}, "ground_state": {"method": "r²SCAN+rVV10", "program": "dft", "energy_above_hull_meV_per_atom": 0, "magnetic_order": "none"}, "notes_on_the_results": {"notes": ["The undoped crystal's own electrons and holes change the coefficient by 10 μV/K or more up to 10¹⁸ per cm³ at 900 K, and the second set's often at heavier doping and lower temperature too. Those values hang on the gap, and on giving electrons and holes the same relaxation time. r²SCAN usually makes a gap too narrow. HSE06 gives these bands a gap of 1.54 eV.", "The bands have a gap of 1.24 eV, against a gap of 1.81 eV without spin–orbit coupling.", "Within 0.3 eV of their bottom, the conduction bands have minima at the zone-boundary point k = (0, 0, 1.5) (one valley). Here k is in the reciprocal axes of the conventional cell. Valleys with a barrier of under 15 meV between them count as one.", "The undoped values hang on the gap, and the coefficient above all on the assumption that electrons and holes have the same relaxation time. At 300 and 600 K the gap is too wide for the sums to give them.", "A null Seebeck coefficient at one doping is where the Fermi level would lie over 0.5 eV beyond the gap, which wasn't calculated.", "The values without an axis are for grains of all orientations side by side. It can conduct under 5% as well along c as it does at best, so the coefficient there is of little use, and a few carriers of the other sign can set it.", "The remaining notes are on the crystal's structure and ground state.", "Learned potentials relaxed some other structures of this formula and put them higher, and DFT didn't calculate them, so one may still be lower."]}, "run_times": {"this_property": ["r²SCAN single point, 2 runs (4 atoms): 4 s (100 k-points) and 6 s (392 k-points) on 4 vCPUs (AMD EPYC).", "r²SCAN single point with band energies, 4 runs (4 atoms, 100 k-points): from 4 s (bands at 15 k-points) to 7 s (bands at 69 k-points) on 4 vCPUs (AMD EPYC), summing to 22 s.", "r²SCAN+SOC single point with band energies (4 atoms, 100 k-points, bands at 48 k-points): 17 s on 4 vCPUs (Intel Xeon).", "r²SCAN+SOC single point with band energies, 2 runs (4 atoms, 100 k-points): 13 s (bands at 236 k-points) and 23 s (bands at 266 k-points) on 16 vCPUs (Intel Xeon).", "BoltzTraP2, band interpolation and Boltzmann transport (4 atoms, 6 bands, 510 irreducible k-points): 9 s on 4 vCPUs (AMD EPYC).", "BoltzTraP2, band interpolation and search for valleys (4 atoms, 6 bands, 510 irreducible k-points): 5 s on 4 vCPUs (AMD EPYC).", "Together these used 14 vCPU-minutes."]}}